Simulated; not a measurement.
{"step": "TiCpCl3* + H* → TiCl3* + CpH*", "abbreviations": {"CpH": "cyclopentadiene, C5H6", "Cp": "cyclopentadienyl, C5H5"}, "face": "C54-TiSi₂(131)", "about": "Part of a network of reactions for the thermal atomic layer deposition of TiSi2 on itself. The slab was cut from the crystal at rev-vdW-DF2's lattice (a = 4.805, b = 8.267, c = 8.541 Å), and is 7.5 Å thick, with its lowest 50% of atoms held and Si and Ti outermost. In rev-vdW-DF2 its surface energy is 10% above that of the lowest face that was tried, (111), at chemical potentials midway between those of the film's equilibria with its two neighbouring solids. In rev-vdW-DF2's tests of this slab with Cl, CO and an adatom, a finer k-mesh than the energies' moved an energy of adsorption by up to 0.01 eV (0.8%), a wider cell (where the site was the same) by 0.008 eV (0.5%), and more held layers by 0.01 eV (0.7%), where the percentages are of those energies' mean size. By rev-vdW-DF2's static energies this ending would take up more Si even at the film's Si-poor limit, so a lone fragment here binds to a face that would probably be partly covered. The film is taken to be this form of the crystal, though it may grow in another, or be amorphous.", "method": "Plane-wave PAW DFT in our DFT code. rev-vdW-DF2 made the structures and vibrations, from starts that learned potentials proposed, and r²SCAN+rVV10, optB88-vdW and RPBE are single points on those structures. optB88-vdW is close kin to rev-vdW-DF2, so their agreement shows little, and RPBE has no dispersion, so it binds large fragments too weakly. A star marks what is adsorbed. Each fragment is alone in its cell on a clean face, where a film that grows is crowded and rough. Energies are electronic, with no zero-point energy unless they say so. The slab is Ti24Si48, with its lowest 36 atoms held, in a cell of 1.11 nm² by 25 Å, with a dipole correction. Its k-mesh is 2×2 shifted for structures and 3×3 shifted for energies, which are extrapolated from a Gaussian smearing of 0.2 eV. Each energy had a search for lower electronic states. rev-vdW-DF2's also tested for a magnet, and the other methods have spin only where it found one. Wavenumbers are with the slab held still, so by the reduced mass the stretch of a bond to one of its atoms is too low, by up to about half where that atom is much the lighter. Reactants and products are each at their lowest found, and apart, from runs that aren't among those timed here. For a metal complex that any cycle doses, a whole silane, H2, O2, O3 and N2O, that is only among the forms in which it lands from the gas. Atoms count as bonded within 1.22 times the sum of their covalent radii plus 0.1 Å, and hollows of different stacking aren't told apart.", "search": "The learned potential PET-MAD began 64 scans, and refined the lowest. Another learned potential climbed from 32 copies of the lowest tops. DFT tried 2 of the lowest paths, and a lower one may exist. Moves between sites and conformers are taken to be faster than the step. One calculator jumped between all these structures, which is the likely cause of any warning on its trajectory's energy.", "known_errors": ["Against 15 barriers of small molecules on Ru, Rh, Ir and NiAl, derived from measurements (three are those of functionals that match molecular beams, one of them RPBE), the mean absolute error was 0.41 eV (46% of the mean size) in rev-vdW-DF2, 0.50 (55%) in r²SCAN+rVV10, 0.35 (39%) in optB88-vdW and 0.16 (18%) in RPBE. On average rev-vdW-DF2 put the 7 from the gas 0.56 eV (77%) too low, the 5 splittings on the surface 0.29 eV (31%) too low and the 3 recombinations 0.28 eV (22%) too high. In rev-vdW-DF2, 29 differences between them of over 0.2 eV (0.87 on average) were 58% off, and 86% had the right sign. So rev-vdW-DF2 missed our pass mark (0.2 eV and 25%, with differences under 50% off and 85% right in sign). RPBE met it. Trends between faces are barely tested. No measured case had a halogen, a precursor or a large ligand, or was on Mo or a silicide.", "In all 26 whole reactions that were checked against tabulated enthalpies (of metal halides, carbonyls and RuO₄), all four methods put the way from the gaseous precursor to the film too far uphill, by a mean 1.6 to 1.9 eV a molecule (47% to 57% of the mean size). Their spread doesn't show this error, and how it's shared among the steps is unknown.", "A random 162 steps were searched again on PET-MAD alone, about three times as hard and from another seed. In rev-vdW-DF2 its top was over 0.1 eV lower (about 14% of a typical barrier) in 24, and that much higher in 11. Only 10 of the lower ones were converged saddles that lead to the products, and those were at most 0.5 eV lower.", "As a test of the program alone, VASP made r²SCAN+rVV10 single points on the same structures for 1099 steps of smaller fragments without spin. Its barriers differed from our DFT code's by a mean 0.004 eV (0.6% of their mean size), and by at most 0.03."], "outcome": "The top is a saddle that was converged on DFT's forces, with a negative curvature along its mode. DFT relaxations from its two sides gave the structures before and after it. Those could stop at 0.05 eV/Å, so either may be a shelf and no true minimum. It's the highest point of a path of several stages, not all of which DFT followed.", "top_above_the_reactants_eV": {"rev-vdW-DF2": 1.52, "r²SCAN+rVV10": 1.67, "optB88-vdW": 1.66, "RPBE": 1.91, "range": "0.39 eV, 23% of their mean size (0.15 eV without RPBE)"}, "reaction_energy_eV": {"rev-vdW-DF2": -0.73, "r²SCAN+rVV10": -0.8, "optB88-vdW": -0.72, "RPBE": -0.92, "range": "0.20 eV, 25% of their mean size (0.08 eV without RPBE)", "signs": "agree"}, "rates": {"about": "By transition-state theory, at kT/h over the highest in free energy of the top and the two sides, with no tunnelling, diffusion or count of equivalent paths. Where two fragments meet, a constant is per site, and is to be multiplied by both coverages. The adsorbate's atoms vibrate harmonically on a rigid slab, with imaginary modes and those under 50 cm⁻¹ raised to that, which understates the entropy of what is loosely bound.", "°C": [200, 300, 400], "forward": {"rev-vdW-DF2_zero_point_change_to_the_top_eV": -0.1, "rev-vdW-DF2_prefactor_over_the_top_at_300_°C_per_s": "1.1e+12", "log10_rate_constant_per_s": {"rev-vdW-DF2": [-3.1, -0.4, 1.5], "r²SCAN+rVV10": [-4.7, -1.7, 0.4], "optB88-vdW": [-4.6, -1.6, 0.5], "RPBE": [-7.2, -3.8, -1.4], "range": [4.1, 3.4, 2.9], "range_without_RPBE": [1.6, 1.3, 1.1]}}, "backward": {"rev-vdW-DF2_zero_point_change_to_the_top_eV": -0.18, "rev-vdW-DF2_prefactor_over_the_top_at_300_°C_per_s": "1.3e+12", "log10_rate_constant_per_s": {"rev-vdW-DF2": [-10.1, -6.1, -3.4], "r²SCAN+rVV10": [-12.3, -8.0, -4.9], "optB88-vdW": [-11.3, -7.2, -4.2], "RPBE": [-16.1, -11.1, -7.6], "range": [6.0, 5.0, 4.2], "range_without_RPBE": [2.2, 1.9, 1.5]}}}, "in_rev-vdW-DF2": {"apart": {"TiCpCl3*": "Ti to 2 Si and 2 Ti; Cl to 1 Ti (×3)", "H*": "H to 2 Ti", "TiCl3*": "Ti to 3 Si and 2 Ti; Cl to 1 Ti (×2)", "CpH*": "C to 1 Ti (×3); C to 1 Si and 1 Ti"}, "along_the_path": {"before": {"eV_against_the_top_on_the_structures_mesh": -0.64, "parting_Ti1–C4_Å": 2.39, "forming_C8–H15_Å": 2.73, "bonded": "Ti to 2 Si and 3 Ti; Cl to 1 Ti (×3); H to 1 Si and 2 Ti"}, "top": {"eV_against_the_top_on_the_structures_mesh": 0.0, "parting_Ti1–C4_Å": 2.49, "forming_C8–H15_Å": 1.54, "bonded": "Ti to 2 Si and 3 Ti; C to 1 Si; C to 1 Si and 1 Ti; Cl to 1 Ti (×3); H to 1 Ti"}, "after": {"eV_against_the_top_on_the_structures_mesh": -0.7, "parting_Ti1–C4_Å": 2.75, "forming_C8–H15_Å": 1.11, "bonded": "Ti to 2 Si and 3 Ti; C to 1 Si; C to 1 Si and 1 Ti; Cl to 1 Ti (×3)"}}, "at_the_top": {"bonds_to_the_slab_Å": {"Ti1–Si(s)": [2.47, 2.54], "Ti1–Ti(s)": [3.02, 3.16, 3.21], "C2–Si(s)": [2.25], "C10–Ti(s)": [2.41], "C10–Si(s)": [2.41], "Cl12–Ti(s)": [2.43], "Cl13–Ti(s)": [2.57], "Cl14–Ti(s)": [2.38], "H15–Ti(s)": [2.01]}, "own_bonds_Å": {"Ti1–C2": 2.58, "Ti1–C4": 2.49, "C2–C4": 1.44, "C4–C6": 1.39, "C6–C8": 1.44, "C2–C10": 1.49, "C8–C10": 1.47, "Ti1–Cl12": 2.43, "Ti1–Cl13": 2.41, "Ti1–Cl14": 2.48}, "bader_charge_e": -1.36, "bader_charges_e": {"Ti1": 1.42, "C2": -0.3, "C4": -0.15, "C6": -0.01, "C8": -0.07, "C10": -0.29, "Cl12": -0.66, "Cl13": -0.66, "Cl14": -0.66}, "work_function_eV": {"clean": 4.38, "with_it": 4.22}, "d_band_centre_of_the_bonded_atoms_when_clean_eV": 1.09, "largest_move_of_a_slab_atom_Å": 0.22, "wavenumbers_cm-1": "969i 74 86 93 110 136 141 148 175 183 199 203 205 217 233 249 277 304 307 514 528 682 733 768 796 821 862 876 934 955 1023 1042 1062 1075 1165 1201 1239 1294 1351 1438 3016 3034 3080 3082 3129", "structure_Å": "Ti1 0.00 0.00 1.70; C2 0.27 -2.51 2.23; H3 1.35 -2.65 2.33; C4 -0.49 -1.86 3.28; H5 -0.07 -1.17 4.02; C6 -1.78 -2.36 3.28; H7 -2.59 -2.02 3.92; C8 -1.92 -3.36 2.25; H9 -2.67 -4.14 2.33; C10 -0.58 -3.61 1.69; H11 -0.16 -4.61 1.77; Cl12 -2.35 0.42 2.17; Cl13 2.36 -0.36 2.04; Cl14 0.58 2.33 2.35; H15 -2.54 -2.59 1.06; Si(s) -0.49 0.64 -0.71; Ti(s) 2.01 -0.42 -0.51; Ti(s) -2.59 -0.69 0.03; Ti(s) 1.01 2.55 0.02; Si(s) -0.05 -1.88 0.09; Ti(s) -1.71 -3.64 -0.44"}}, "run_times": ["a search for a fragment's poses with the learned potential PET-MAD (86 atoms): 1,494 s on 16 vCPUs (AMD EPYC).", "a search for a step's saddles with the learned potential PET-MAD (87 atoms): 3,812 s on 16 vCPUs (Intel Xeon).", "rev-vdW-DF2 search for a saddle and its ends in our DFT code, with the learned potential PET-MAD choosing the steps (87 atoms): 804 s on 16 vCPUs (AMD EPYC).", "rev-vdW-DF2 relaxation of a slab in our DFT code (72 atoms): 31 s on 16 vCPUs (AMD EPYC).", "rev-vdW-DF2 single point on a slab in our DFT code, with a search for lower electronic states, 3 runs (72 to 87 atoms): 14 to 344 s each on 16 vCPUs (AMD EPYC, Intel Xeon).", "r²SCAN+rVV10 single point on a slab in our DFT code, with a search for lower electronic states, 2 runs (72 to 87 atoms): 104 to 135 s each on 16 vCPUs (AMD EPYC, Intel Xeon).", "optB88-vdW single point on a slab in our DFT code, with a search for lower electronic states, 2 runs (72 to 87 atoms): 31 to 94 s each on 16 vCPUs (AMD EPYC, Intel Xeon).", "RPBE single point on a slab in our DFT code, with a search for lower electronic states, 2 runs (72 to 87 atoms): 40 to 43 s each on 16 vCPUs (AMD EPYC, Intel Xeon).", "searches for saddles and their ends with a learned potential, and not DFT (87 atoms): 31 s on one shared H100.", "rev-vdW-DF2 force constants of an adsorbate by finite differences in our DFT code, 3 runs (87 atoms): 331 to 697 s each on 16 vCPUs (AMD EPYC, Intel Xeon)."]}